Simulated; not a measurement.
{"formula": "AgCdAlTe3", "space_group": "Cm", "property": "surface energy and band edges", "of": {"face": "(0 1 0)", "termination": "AgCdAlTe3, with AgCdAlTe3 at 2.21 Å beneath it as cut"}, "method": {"name": "r²SCAN+rVV10 on a slab, with HSE06 for the band edges that are marked so", "program": "dft", "known_error": "In our tests on ten faces, ionisation energies were on average 0.4 eV off in HSE06 and 0.8 in r²SCAN, and up to 1.1 and 1.7 too low (MgO), and seven faces' affinities 0.3 and 0.4 eV off on average, and up to 0.9 and 1.2; the surface energy is untested."}, "notes": ["The cut breaks 2.3 Ag–Te (2.75 Å), 2.3 Al–Te (2.70 Å) and 2.3 Cd–Te (2.81 Å) bonds per nm², for the two new faces together.", "The slab is bare and stoichiometric. A learned potential (PET-OMat) chose its cut and starting positions, from which r²SCAN+rVV10 relaxed it, with its middle held. A reconstruction may have been missed.", "The values leave out spin–orbit coupling.", "The remaining notes are on the crystal's structure and ground state.", "r²SCAN+rVV10 puts Cu's and Ag's filled d levels too high, so such a compound's gap is typically 0.6 to 1.1 eV too narrow, and can close."], "structure": {"cell": {"a": 14.828, "b": 4.427, "c": 6.434, "beta": 115.74}, "sites": [["Ag", "2a", 0, 0, 0], ["Cd", "2a", 0.3283, 0, 0.3257], ["Al", "2a", 0.6595, 0, 0.6421], ["Te", "2a", 0.1602, 0, 0.8833], ["Te", "2a", 0.5014, 0, 0.2558], ["Te", "2a", 0.8242, 0, 0.5899]], "relaxed_in": "r²SCAN+rVV10", "starting_structure": "a calculated one, made by putting other elements into a structure from the Materials Project or the Crystallography Open Database and relaxing it with the learned potential PET-OMat", "slab": {"atoms": 48, "thickness_A": 17.7, "surface_cell": {"a": 6.43, "b": 13.36, "gamma": 90.0}}}, "values": {"surface_energy_J_per_m2": 0.37, "ionisation_energy_eV": 5.02, "electron_affinity_eV": 4.1, "ionisation_energy_hse06_eV": 5.29, "electron_affinity_hse06_eV": 3.97, "gap_at_face_eV": 0.92, "tensile_surface_stress_averaged_over_directions_N_per_m": 0.5, "outer_atoms_move_out_from_slab_middle_A": {"Te": {"least": -0.03, "greatest": 0.54}, "Al": -0.7, "Cd": -0.61, "Ag": -0.69}}, "ground_state": {"method": "r²SCAN+rVV10", "program": "dft", "energy_above_hull_meV_per_atom": 20, "magnetic_order": "none"}, "run_times": {"this_property": ["The learned potential PET-OMat, first guess at the structure, which DFT may not use (6 atoms): 8 s on 4 vCPUs (AMD EPYC).", "The learned potential PET-OMat, screening and relaxations of candidate slabs, 5 runs (at most 128 atoms): from 44 s (1 face) to 3.7 min (15 faces) on 16 vCPUs (AMD EPYC), summing to 7.7 min.", "r²SCAN+rVV10 relaxation in a fixed cell (30 atoms, 8 k-points, cell with vacuum, 6 steps): 86 s on 4 vCPUs (AMD EPYC 9R45).", "r²SCAN+rVV10 single point, 2 runs: 17 s (6 atoms, 240 k-points) and 3.5 min (30 atoms, 15 k-points, cell with vacuum) on 4 vCPUs.", "r²SCAN+rVV10 single point (6 atoms, 1,170 k-points): 4 s on one H100 GPU.", "r²SCAN+rVV10 relaxation in a fixed cell (48 atoms, 8 k-points, cell with vacuum, 7 steps): 84 s on 16 vCPUs (AMD EPYC).", "r²SCAN+rVV10 single point, 24 runs: from 9 s (12 atoms, 96 k-points) to 4.7 min (72 atoms, 35 k-points, cell with vacuum) on 16 vCPUs (AMD EPYC), summing to 31 min.", "r²SCAN+rVV10 single point, 3 runs (6 atoms): from 20 s (168 k-points) to 29 s (210 k-points) on 4 vCPUs (AMD EPYC), summing to 75 s.", "r²SCAN+rVV10 single point with band energies (48 atoms, 15 k-points, bands at 17 k-points, cell with vacuum): 2.2 min on 16 vCPUs (AMD EPYC).", "r²SCAN+rVV10 single point with band energies, 2 runs (6 atoms, bands at 1 k-point): 9 s (72 k-points) and 14 s (135 k-points) on 4 vCPUs (AMD EPYC).", "HSE06 single point with band energies (6 atoms, 72 k-points, bands at 2 k-points): 17 s on 16 vCPUs (AMD EPYC).", "HSE06 single point (6 atoms, 72 k-points): 35 s on 16 vCPUs (AMD EPYC).", "HSE06 single point (30 atoms, 6 k-points, cell with vacuum): 1.7 min on 16 vCPUs (AMD EPYC).", "Together these used 12 vCPU-hours and 4 s of an H100.", "These runs were for 8 cuts of its faces together."]}}